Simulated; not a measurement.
{"formula": "V4FeNi5", "space_group": "P4/mmm", "property": "electric field gradients and quadrupole couplings", "method": {"name": "r²SCAN", "program": "our DFT code", "known_error": "In our tests on 74 crystals, none a known magnet or with a U, 83 quadrupole couplings lay typically 10% from the measured ones, but small ones can be far off, and in four salts with nearly degenerate d orbitals Fe's Mössbauer splittings were mostly 1.6 to 3 times too large."}, "notes": ["The gradients are for atoms at rest. Vzz is the tensor's principal value of largest size. A coupling is the size of eQVzz/h, for the isotope's tabulated quadrupole moment Q (Stone, IAEA, INDC(NDS)-0833, 2021). A site's number counts its element's sites in the structure's order.", "The gradients are those of the magnetic state, whose order, uneven filling of the orbitals or slight distortion can give a site a gradient or an asymmetry that the structure's symmetry forbids. Where it makes a site's atoms differ, the largest is given. An NQR line leaves out the hyperfine field of that order, which would split it.", "The remaining notes are on the crystal's structure and ground state.", "r²SCAN puts the magnetic metals Cr, Fe and Co too low in energy beside many of their compounds, so one that has been made can seem unstable, most of all where that element is among its competing phases.", "r²SCAN can give a metal moments that are too large, or that the real one lacks, and can choose the wrong order."], "caution": "Some of these results are doubtful; see the notes after them.", "values": {"sites": {"V1": {"Vzz_1e21_V_per_m2": 0.76, "asymmetry": 0.0, "Vzz_axis": "along c", "isotope": "51V", "quadrupole_coupling_size_MHz": 0.953, "highest_NQR_line_MHz": 0.204}, "V2": {"Vzz_1e21_V_per_m2": 0.94, "asymmetry": 0.0, "Vzz_axis": "along c", "isotope": "51V", "quadrupole_coupling_size_MHz": 1.18, "highest_NQR_line_MHz": 0.252}, "Fe": {"Vzz_1e21_V_per_m2": 3.97, "asymmetry": 0.0}, "Ni1": {"Vzz_1e21_V_per_m2": -1.4, "asymmetry": 0.0, "isotope": "61Ni", "quadrupole_coupling_size_MHz": 5.47, "highest_NQR_line_MHz": 2.74}, "Ni2": {"Vzz_1e21_V_per_m2": -1.39, "asymmetry": 0.0, "isotope": "61Ni", "quadrupole_coupling_size_MHz": 5.46, "highest_NQR_line_MHz": 2.73}, "Ni3": {"Vzz_1e21_V_per_m2": -1.36, "asymmetry": 0.0, "isotope": "61Ni", "quadrupole_coupling_size_MHz": 5.32, "highest_NQR_line_MHz": 2.66}}}, "structure": {"cell": {"a": 2.5, "c": 18.395}, "sites": [["V", "2g", 0, 0, 0.1977], ["V", "2g", 0, 0, 0.3992], ["Fe", "1a", 0, 0, 0], ["Ni", "1d", 0.5, 0.5, 0.5], ["Ni", "2h", 0.5, 0.5, 0.0974], ["Ni", "2h", 0.5, 0.5, 0.2985]], "relaxed_in": "r²SCAN", "starting_structure": "a calculated one from the Alexandria database"}, "ground_state": {"method": "r²SCAN", "program": "our DFT code", "energy_above_hull_meV_per_atom": 41, "magnetic_order": "antiferromagnetic", "kind_of_order_is_decided_in_this_method": false}, "notes_on_the_results": {"notes": ["At V2, a coarser mesh of k-points changes the gradient by 7%.", "By Löwdin's projections, V1's d orbitals hold 4.04 electrons, and dxy + dx²−y² − (dxz + dyz)/2 − dz² is +0.27, with z along the axis of Vzz; V2's d orbitals hold 4.04 electrons, and dxy + dx²−y² − (dxz + dyz)/2 − dz² is +0.27, with z along the axis of Vzz. These counts move charge from anions to cations, so they compare only between sites with like neighbours, and to about 0.03 electron. A positive imbalance makes Vzz more positive, but uneven p orbitals, which aren't counted, often outweigh it.", "The gradient at Ni1, Ni2 and Ni3 is less sure than the known error says. In our repeats of gradients over 0.3 × 10²¹ V/m² that passed our other checks, our DFT code's and VASP's sizes differed by over a quarter at 17 of 48 sites of Ni and 12 of 44 of Ir, against 4% of all others.", "At Fe, Ni1, Ni2 and Ni3, a coarser mesh of k-points may change the gradient by up to a quarter, or by 0.04 × 10²¹ V/m² where it is small.", "The remaining notes are on the crystal's structure and ground state.", "The magnetic order is undecided, since the lowest states are too close to rank with confidence."]}, "run_times": {"this_property": ["Our DFT code, r²SCAN single point with electric field gradients, 2 runs (20 atoms, spin-polarised): 52 s (392 k-points) and 67 s (800 k-points) on 16 vCPUs (Intel Xeon).", "Our DFT code, r²SCAN single point (20 atoms, 784 k-points, spin-polarised): 3.8 min on 16 vCPUs (Intel Xeon).", "Together these used 93 vCPU-minutes."]}}